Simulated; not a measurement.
{"formula": "BaSrGa4", "space_group": "P6/mmm", "property": "plasma frequency and Fermi velocity", "method": {"name": "r²SCAN", "program": "The DFT code and BoltzTraP2 26.3.1", "known_error": "In our tests on 28 metals, its plasma frequencies missed the measured ones by 13% in the median and were mostly too high, most of all in the magnets Fe and FeSn, at 1.7 and 2.6 times the measured."}, "notes": ["BoltzTraP2 interpolated the bands from 637 irreducible k-points. The sums over the Fermi surface are at 300 K, without spin–orbit coupling. The plasma frequency is Drude's, unscreened. All electrons are taken to have one mean free path λ, which isn't calculated. Correlations that make electrons heavier are left out."], "structure": {"cell": {"a": 4.357, "c": 9.943}, "sites": [["Ba", "1a", 0, 0, 0], ["Sr", "1b", 0, 0, 0.5], ["Ga", "4h", "1/3", "2/3", 0.26]], "relaxed_in": "r²SCAN", "starting_structure": "a calculated one from the Materials Project"}, "values": {"plasma_frequency_eV": 3.35, "rms_fermi_velocity_1e5_m_per_s": 4.84, "resistivity_times_mean_free_path_1e-16_ohm_m2": 23.6, "lowest_plasma_frequency_eV": 1.78, "highest_plasma_frequency_eV": 3.91, "resistivity_times_mean_free_path_along_best_axis_1e-16_ohm_m2": 17.9, "resistivity_times_mean_free_path_along_worst_axis_1e-16_ohm_m2": 65.7}, "ground_state": {"method": "r²SCAN", "program": "dft", "energy_above_hull_meV_per_atom": 2, "magnetic_order": "none"}, "notes_on_the_results": {"notes": ["The plasma frequency is 3.91 eV in the ab plane and 1.78 along c, with a root mean square of 3.35. On their own k-mesh, these sums have 0.50 states per eV and atom at the Fermi level.", "The resistivity times λ is 17.9 × 10⁻¹⁶ Ω m² in the ab plane and 65.7 along c, with a harmonic mean of 23.6."]}, "run_times": {"this_property": ["r²SCAN single point with band energies, 2 runs (6 atoms, 324 k-points): 12 s (bands at 48 k-points) and 16 s (bands at 108 k-points) on 4 vCPUs (AMD EPYC).", "r²SCAN single point with band energies, 5 runs (6 atoms, 324 k-points): from 9 s to 14 s (both of those: bands at 320 k-points) on 16 vCPUs (AMD EPYC), summing to 61 s.", "BoltzTraP2, band interpolation and Boltzmann transport, 4 runs (6 atoms, 6 bands): from 5 s (48 irreducible k-points) to 9 s (637 irreducible k-points) on 4 vCPUs (AMD EPYC), summing to 27 s.", "Together these used 20 vCPU-minutes."]}}